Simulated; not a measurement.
{"formula": "CaIr2Ga3", "space_group": "Cmcm", "property": "Mössbauer parameters", "of": {"nucleus": "193Ir"}, "method": {"name": "r²SCAN", "program": "dft", "known_error": "These runs use's own PAW data, which differ from the ground state's."}, "notes": ["Spin–orbit coupling is left out, which can move the gradients at and beside Ir. In our tests it moved some heavy elements' by next to nothing, and Bi's in Bi₂Se₃ by over half."], "values": {"sites": {"Ir": {"isomer_shift_mm_per_s": -0.3, "quadrupole_splitting_mm_per_s": -3.19, "Vzz_1e21_V_per_m2": -20.2, "asymmetry": 0.37, "Vzz_axis": "at 49° to its shortest bond (to Ga)"}}}, "structure": {"cell": {"a": 9.643, "b": 7.88, "c": 5.645}, "sites": [["Ca", "4c", 0, 0.1493, 0.25], ["Ir", "8e", 0.2866, 0, 0], ["Ga", "4c", 0, 0.5371, 0.25], ["Ga", "8g", 0.1787, 0.7784, 0.25]], "relaxed_in": "r²SCAN", "starting_structure": "a calculated one from the Open Quantum Materials Database"}, "ground_state": {"method": "r²SCAN", "program": "dft", "energy_above_hull_meV_per_atom": 11, "magnetic_order": "none"}, "notes_on_the_results": {"notes": ["The parameters are for atoms at rest. Velocities are for the γ ray of 73 keV. The splitting has the sign of eQVzz, for the ground level's tabulated quadrupole moment Q of +751 mb (Stone, IAEA, INDC(NDS)-0833, 2021).", "By Löwdin's projections in the DFT code, Ir's d orbitals hold 8.14 electrons, and dxy + dx²−y² − (dxz + dyz)/2 − dz² is +0.15, with z along the axis of Vzz. These counts move charge from anions to cations, so they compare only between sites with like neighbours, and to about 0.03 electron. A positive imbalance makes Vzz more positive, but uneven p orbitals, which aren't counted, often outweigh it.", "The isomer shift is against Ir metal, from the density at the nucleus by a straight line that is fitted to the measured shifts of 7 sites. So few sites make the known error itself unsure, and five of them are complex ions, which we calculated in salts of our own choice."]}, "run_times": {"this_property": ["r²SCAN single point with electric field gradients (12 atoms, 900 k-points): 72 s on 4 vCPUs (Intel Xeon).", "r²SCAN single point with electric field gradients on a coarser k-mesh as a check (12 atoms, 420 k-points): 33 s on 4 vCPUs (Intel Xeon).", "r²SCAN single point (12 atoms, 420 k-points): 14 s on 16 vCPUs (AMD EPYC).", "Together these used 11 vCPU-minutes."]}}